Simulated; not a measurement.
{"formula": "Sr2NiRuO6", "space_group": "Fm-3m", "property": "magnetic ordering temperature, exchange couplings and magnons", "method": {"name": "r²SCAN linear response, with a classical Monte Carlo", "program": "The DFT code and UppASD 6.0.2"}, "notes": ["These values belong to the calculated collinear order, which may well not be the real one, and another order would have others.", "The spins are turned slightly, with all the electrons free to relax, and the energy is mapped on E = −Σ J e·e over pairs of unit vectors, so a positive J favours parallel spins.", "The response leaves out the U with which the crystal was relaxed.", "The model leaves out anisotropy, which can hold a collinear order against a small gain.", "The Curie–Weiss temperature is much rougher than an ordering temperature, and can have the wrong sign where couplings compete.", "A coupling's neighbours are the number of such pairs that an atom of its first site has, on average.", "The remaining notes are on the crystal's structure and ground state.", "r²SCAN+U can choose the wrong magnetic order, or give one to a crystal that really has none."], "caution": "Some of these results are doubtful; see the notes after them.", "values": {"curie_temperature_K": null, "mean_field_temperature_K": null, "curie_weiss_temperature_K": 244, "model_keeps_the_order": false, "magnon_bandwidth_meV": null, "mean_spins_with_what_they_induce_μB": {"Ni": 2.01, "Ru": 2.0}, "chief_couplings": [{"pair": "Ni–Ru", "distance_Å": 3.92, "neighbours": 6, "J_meV": 14.7}, {"pair": "Ni–Ni", "distance_Å": 5.54, "neighbours": 12, "J_meV": -2.4}, {"pair": "Ni–Ni", "distance_Å": 7.84, "neighbours": 6, "J_meV": -8.6}, {"pair": "Ru–Ru", "distance_Å": 5.54, "neighbours": 12, "J_meV": 0.33}, {"pair": "Ru–Ru", "distance_Å": 7.84, "neighbours": 6, "J_meV": 5.0}]}, "structure": {"cell": {"a": 7.836}, "sites": [["Sr", "8c", 0.25, 0.25, 0.25], ["Ni", "4a", 0, 0, 0], ["Ru", "4b", 0.5, 0.5, 0.5], ["O", "24e", 0.2568, 0, 0]], "relaxed_in": "r²SCAN+U (U = 2.4 eV on Ni)", "starting_structure": "a calculated one from the Materials Project"}, "ground_state": {"method": "r²SCAN+U", "program": "dft", "energy_above_hull_meV_per_atom": 12, "magnetic_order": "ferromagnetic"}, "notes_on_the_results": {"notes": ["An oxide or a halide without a gap is often a false metal, whose couplings can be far from the real crystal's.", "In this calculation it is a metal. The moment on O (0.14 μB) counts as induced, and not as a spin. Induced moments are by Hirshfeld's partitioning.", "All of one atom's couplings add up to: Ni +7.69, Ru +119 meV. The model fades them out between 12 and 24 Å, and each sum is of the faded ones, though the chief couplings are given whole.", "Cooled in UppASD, the model ends in a spiral or canted state, 3.7 meV per spin below this order. That gain is 10.4% of the cooled state's energy. In that state the Ni–Ru pairs at 3.92 Å that are parallel in this order have a mean cosine of +0.67, and the Ni–Ni pairs at 7.84 Å that are parallel in this order have a mean cosine of −0.11.", "In a classical Monte Carlo (UppASD) the cooled state orders at 199 K, against 307 K in mean field. Since that state isn't the collinear order that was calculated, neither of its temperatures is given as a value. Couplings from small turns may not hold so far from the calculated order, so they suggest only that turning some spins would lower it.", "The response is on a k-mesh of 729 points, with a smearing of 0.1 eV.", "A metal's distant couplings converge slowly. In our test on 142 metals of up to 16 atoms, by the force theorem, a k-mesh 1.5 times as fine, with the couplings faded out by 36 Å, changed the mean-field temperature by a median 1%. It changed those stiffnesses and magnon speeds that we would give as values by a median 3%, and one in ten by over 14%, and it reversed the order's stability against small turns in 9 of the metals.", "The remaining notes are on the crystal's structure and ground state.", "The Ru ions lie on a symmetry axis and, by a rough count from the net moment, may have their d level partly filled. Uniform strains that split it led to no clearly lower state, but no run started from a Jahn–Teller distortion that alternates from ion to ion. So r²SCAN+U could have missed a gap that needs such a distortion, or an order of the orbitals or charges.", "The crystal comes out as a metal with its U, which suits insulators: a U favours moments, and an order of charges or orbitals that would open a gap can be missed.", "The ground state leaves out spin–orbit coupling, which is strong on Ru, and can change or remove the moments, and with them the order and any gap."]}, "run_times": {"this_property": ["r²SCAN single point (10 atoms, 5×5×5 k-mesh, spin-polarised, light settings): 8 s on 4 vCPUs (AMD EPYC).", "r²SCAN single point with exchange couplings (10 atoms, 9×9×9 k-mesh, spin-polarised): 13 min on 4 vCPUs (Intel Xeon).", "UppASD, classical Heisenberg Monte Carlo temperature scan with the model's ground state (2 spins and 948 couplings per cell, supercells of some thousands of spins): 4.9 min on 2 vCPUs (AMD EPYC).", "Together these used 60 vCPU-minutes."]}}